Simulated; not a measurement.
{"formula": "VGaAl2", "space_group": "I-4m2", "property": "plasma frequency and Fermi velocity", "method": {"name": "r²SCAN", "program": "The DFT code and BoltzTraP2 26.3.1", "known_error": "In our tests on 28 metals, its plasma frequencies missed the measured ones by 13% in the median and were mostly too high, most of all in the magnets Fe and FeSn, at 1.7 and 2.6 times the measured."}, "notes": ["BoltzTraP2 interpolated the bands from 6517 irreducible k-points. The sums over the Fermi surface are at 300 K, without spin–orbit coupling. The plasma frequency is Drude's, unscreened. All electrons are taken to have one mean free path λ, which isn't calculated. Correlations that make electrons heavier are left out."], "caution": "Some of these results are doubtful; see the notes after them.", "values": {"plasma_frequency_eV": 1.07, "rms_fermi_velocity_1e5_m_per_s": 1.88, "resistivity_times_mean_free_path_1e-16_ohm_m2": 92.2, "lowest_plasma_frequency_eV": 0.83, "highest_plasma_frequency_eV": 1.43, "resistivity_times_mean_free_path_along_best_axis_1e-16_ohm_m2": 51.0, "resistivity_times_mean_free_path_along_worst_axis_1e-16_ohm_m2": 155}, "structure": {"cell": {"a": 3.716, "c": 8.269}, "sites": [["V", "2a", 0, 0, 0], ["Ga", "2c", 0, 0.5, 0.25], ["Al", "2b", 0, 0, 0.5], ["Al", "2d", 0, 0.5, 0.75]], "relaxed_in": "r²SCAN", "starting_structure": "a calculated one from the Alexandria database"}, "ground_state": {"method": "r²SCAN", "program": "dft", "energy_above_hull_meV_per_atom": 10, "magnetic_order": "none"}, "notes_on_the_results": {"notes": ["The plasma frequency is 0.83 eV in the ab plane and 1.43 along c, with a root mean square of 1.07. On their own k-mesh, these sums have 0.18 states per eV and atom at the Fermi level.", "The resistivity times λ is 155 × 10⁻¹⁶ Ω m² in the ab plane and 51.0 along c, with a harmonic mean of 92.2.", "In this method it has few carriers, whose number rests on a slight overlap of the bands, so these figures are only rough.", "The remaining notes are on the crystal's structure and ground state.", "Another structure of this formula, one from our own calculations in space group I4/mmm, lies 8 meV per atom below the crystal.", "The ground state's bands, in r²SCAN, touch or overlap only slightly, and that functional can close a real gap."]}, "run_times": {"this_property": ["r²SCAN single point with band energies, 7 runs (4 atoms, 864 k-points): from 9 s (bands at 320 k-points) to 19 s (bands at 728 k-points) on 4 vCPUs (AMD EPYC), summing to 88 s.", "r²SCAN single point with band energies, 3 runs (4 atoms, 864 k-points): from 15 s (bands at 2,266 k-points) to 17 s (bands at 3,258 k-points) on 16 vCPUs (AMD EPYC), summing to 49 s.", "BoltzTraP2, band interpolation and Boltzmann transport, 4 runs (4 atoms, 4 bands): from 4 s (153 irreducible k-points) to 37 s (2,266 irreducible k-points) on 4 vCPUs (AMD EPYC), summing to 52 s.", "BoltzTraP2, band interpolation and Boltzmann transport (4 atoms, 4 bands, 6,517 irreducible k-points): 3.5 min on 32 vCPUs (AMD EPYC).", "Together these used 2.2 vCPU-hours."]}}